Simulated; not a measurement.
{"formula": "Cs3La3US8", "space_group": "R-3m", "property": "refractive index and optical absorption", "method": {"name": "r²SCAN+rVV10 by independent particles, moved to HSE06's gap, without excitons, local fields, phonons or spin–orbit coupling", "program": "dft", "known_error": "We have no test on magnets, and in our tests on 54 other crystals with direct gaps over 1.2 eV, it missed the refractive index measured below the gap by 3% on average."}, "notes": ["Spin–orbit coupling, which is left out, splits a partly filled f shell, and may change the gap and this spectrum markedly.", "The onsets share the error of HSE06's gap. We have no test on such magnets, and in our tests on four magnetic dioxides of actinides HSE06 missed the measured gap by 0.3 eV on average.", "Coordinates of k are in the reciprocal axes of the conventional cell.", "The remaining notes are on the crystal's structure and ground state.", "A partly filled 5f shell has several states in r²SCAN, and a calculation can end in one that is up to 0.1 eV per atom above the lowest, with another gap and another ranking of the magnetic orders.", "The ground state's moments on uranium are the spins alone, without the orbital moments that spin–orbit coupling brings. The real moments on uranium, and their order, may be quite different, or they may vanish.", "r²SCAN puts the filled 5f levels of uranium too high and the empty ones too low, so the real gap may be much wider than r²SCAN's.", "r²SCAN+rVV10 can choose the wrong magnetic order, or give one to a crystal that really has none."], "caution": "Some of these results are doubtful; see the notes after them.", "values": {"refractive_index_at_long_wavelengths": 2.02, "electronic_permittivity": 4.07, "refractive_index_at_589_nm": 2.09, "refractive_index_at_589_nm_by_polarisation": {"across c": 2.14, "along c": 1.98}, "birefringence_at_long_wavelengths": 0.128, "birefringence_at_589_nm": 0.166, "abbe_number": null, "onset_of_direct_absorption_at_1_per_μm_eV": 2.58, "onset_above_band_gap_eV": 0.04, "onset_of_direct_absorption_at_10_per_μm_eV": 4.73, "direct_absorption_at_589_nm_per_μm": 0, "efficiency_of_an_ideal_solar_cell_0.5_μm_thick_by_direct_absorption_percent": 7.9}, "structure": {"cell": {"a": 8.489, "c": 24.341}, "sites": [["Cs", "9d", 0.5, 0, 0.5], ["La", "9e", 0.5, 0, 0], ["U", "3a", 0, 0, 0], ["S", "6c", 0, 0, 0.2707], ["S", "18h", 0.1578, 0.8422, 0.0598]], "relaxed_in": "r²SCAN+rVV10", "starting_structure": "a calculated one from the Alexandria database"}, "ground_state": {"method": "r²SCAN+rVV10", "program": "dft", "energy_above_hull_meV_per_atom": 24, "magnetic_order": "ferromagnetic", "kind_of_order_is_decided_in_this_method": false}, "notes_on_the_results": {"notes": ["Every transition is moved up by 1.80 eV, which makes the least direct gap 2.53 eV, as in HSE06. That is also its band gap.", "The transition across r²SCAN+rVV10's least direct gap, at the zone-boundary point k = (0, 0.5, 1), is forbidden or nearly so: its Kane energy 2|p|²/m is under 0.01 eV. The first transition at that point whose mean Kane energy is 1 eV or more lies 2.66 eV higher.", "Some polarisation reaches 1 per μm at 2.55 eV, and at 4.10 eV all of them do, a spread of 1.55 eV. By axis, it is first reached at 2.56 eV across c and 4.08 eV along c. In between, the strongest absorption falls back to 0.54 per μm, at 2.94 eV.", "Up to 10 eV, the mean ε₂, smoothed by 0.1 eV, has peaks of 0.33 at 2.7 eV, 5.0 at 6.5 eV and 6.7 at 8.7 eV.", "The mean index rises by 0.1099 from 656 to 486 nm, for an Abbe number of 9.9, which doesn't count, since the crystal absorbs at or near those wavelengths.", "Sunlight (AM1.5G) offers 5.8 mA/cm² above the band gap of 2.53 eV, of which a film 500 nm thick on a mirror, with no reflection at its front, absorbs 3.9. With only the radiative loss of a perfect absorber with that gap, a film's efficiency would be 7.9%. That is as uncertain as the absorption near the edge.", "The shift exceeds the gap that it corrects, so the strength of the absorption near the edge is uncertain. Where that absorption is strong, the index is uncertain too, even at long wavelengths. In a magnet one shift for all transitions is crude, and those within an ion's own shell, which colour many such crystals, are missing. Its magnetic order, with its orbitals, has less symmetry than the given structure, and so adds to any difference between polarisations. Domains, or warmth, would average that part out. With uranium, spin–orbit coupling could lower the edge by anything from almost nothing to about 1.2 eV, and no value from this spectrum is corrected for that. If p, d or f levels of uranium form a band edge, spin–orbit coupling mixes them, which can brighten a weak or forbidden transition, though not one that parity forbids, and can shrink the spread between polarisations. r²SCAN+rVV10 misplaces the f levels of La and uranium, so the transitions from or to them are unreliable.", "The order of its spins splits polarisations that the given structure makes alike, so the spread of the onsets is unsure, and the birefringence may owe something to that order.", "The remaining notes are on the crystal's structure and ground state.", "The magnetic order is undecided, since an order that lay near or below parallel spins in rougher runs has no final run on this structure.", "A distortion to a lower symmetry shifts atoms by up to 0.01 Å, which is averaged out in the structure that is given."]}, "run_times": {"this_property": ["HSE06 single point with band energies, with its SCF unconverged, 2 runs (15 atoms, 16 k-points, bands at 3 k-points, spin-polarised): 84 s to 5.3 min each on 16 vCPUs (Intel Xeon).", "PBEsol+U single point, 2 runs (15 atoms, 6 k-points, spin-polarised): 18 s to 2.8 min each on 4 vCPUs (Intel Xeon).", "PBEsol+U search for the lowest filling of the orbitals (15 atoms, 6 k-points, spin-polarised, light settings): 3.5 min on 4 vCPUs (Intel Xeon).", "HSE06 single point with band energies (15 atoms, 16 k-points, bands at 3 k-points, spin-polarised): 9.2 min on 32 vCPUs (Intel Xeon).", "r²SCAN+rVV10 single point with independent-particle optics, 2 runs (15 atoms, 84 k-points, spin-polarised): 8.1 min (1 k-point for the optics, 73 empty bands) and 28 min (135 empty bands, k·p interpolation between the k-points) on 16 vCPUs (Intel Xeon).", "Together these used 17 vCPU-hours."]}}